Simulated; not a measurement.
{"material": "amorphous Y₀.₆Be₀.₄O₁.₃ on 4H-SiC", "family": "amorphous insulators on GaN and silicon carbide", "design": {"channel": "4H-SiC", "host": "Y", "guest": "Be", "share": 0.4, "nitrogen": 0}, "what": "one periodic stack of amorphous Y₀.₆Be₀.₄O₁.₃ and 4H-SiC(0001), with two interfaces", "formula": "Be19Y28C120H24O73Si120", "method": "Quenched from the melt with the learned potential PET-MAD, and partly relaxed in r²SCAN with the channel's inner planes held. The barriers use this stack's line-up, HSE06 edges for the channel, and dielectric-dependent PBE0 edges for the vibrating glass. The channel is two mirrored halves, whose backs are capped with hydrogen and face each other across a gap.", "check_against_measurements": {"summary": "Barriers for holes were compared with 18 photoemission values from three groups, mostly of simple oxides on GaN. A change of insulator within one group's values was 0.63 eV off, against 1.03 eV for predicting no change, but among the metal oxides alone it was hardly better than predicting no change. Barriers for electrons failed the same check (1.6 eV off, no better than no change), and oxynitrides, the interface's own dipole and the other properties are unchecked.", "properties": {"barrier for holes": {"bar": "missed, with an error in a change of 0.63 eV, where 0.5 was allowed and predicting no change gives 1.03", "least_change_taken_as_resolved": "0.65 eV"}}, "failed": {"barrier for electrons": "an error in a change of 1.63 eV, against a bar of 0.50 and 1.60 for predicting no change"}}, "known_limit": "Against 12 measured cases on GaN and SiC, ten of this method's conduction edges were within about 0.8 eV, as often high as low. MgO's was about 3 eV too low, and that of an oxide of Al and Ti 1.5 eV too high. So a change in the barrier for electrons between insulators was no better than predicting none.", "caveats": ["By our own rule, a cell is partly crystallised if its cations' strongest Bragg peak is over half a perfect crystal's. Glassy ones have 0.15 to 0.4 of it, and some lie between.", "The hybrid's gaps of these glasses can miss those of real films by about 2 eV either way. Silica's is 9.9 eV against a measured 8.9 (Afanas'ev and Stesmans, 2000), and MgO's barriers on GaN are 2.3 eV for holes and 0.1 for electrons, against a measured 1.2 and 2.8 (Supardan and colleagues, 2019)."], "quench_ps": 13.8, "partly_crystallised": false, "strongest_bragg_peak_of_the_cations": 0.221, "barriers_ev": {"electrons": 0.767, "holes": 2.442}, "r2scan_gap_at_one_k_point_ev": 2.964, "largest_force_left_ev_angstrom": 0.081, "structure_from_learned_potential": {"lattice_angstrom": [[9.228, 5.328, 0.0], [-9.228, 5.328, 0.0], [0.0, 0.0, 45.545]], "sites_fractional": [["Si", 0.0027, 0.5038, 0.6036], ["Si", 0.1656, 0.8318, 0.6011], ["Si", 0.9942, 0.0, 0.6037], ["Si", 0.1612, 0.3318, 0.6045], ["Si", 0.3331, 0.6686, 0.6001], ["Si", 0.3349, 0.1663, 0.6049], ["Si", 0.4891, 0.4901, 0.6032], ["Si", 0.6614, 0.8286, 0.6009], ["Si", 0.4989, 0.9978, 0.599], ["Si", 0.6665, 0.327, 0.6013], ["Si", 0.8201, 0.6545, 0.6023], ["Si", 0.8295, 0.1626, 0.6006], ["C", 0.1656, 0.6667, 0.5872], ["C", 0.3311, 1.0, 0.5886], ["C", 0.166, 0.1653, 0.5904], ["C", 0.328, 0.4974, 0.5886], ["C", 0.4988, 0.8321, 0.5862], ["C", 0.4987, 0.3296, 0.5889], ["C", 0.6581, 0.6598, 0.5884], ["C", 0.8302, 0.9961, 0.5877], ["C", 0.6643, 0.1627, 0.5861], ["C", 0.8326, 0.4963, 0.5886], ["C", 0.9941, 0.8295, 0.5901], ["C", 0.997, 0.3332, 0.5891], ["Si", 0.1661, 0.6663, 0.5461], ["Si", 0.3327, 0.0006, 0.5465], ["Si", 0.1668, 0.1666, 0.5477], ["Si", 0.3322, 0.4991, 0.5469], ["Si", 0.5, 0.8331, 0.5455], ["Si", 0.4994, 0.3326, 0.547], ["Si", 0.6648, 0.665, 0.5467], ["Si", 0.8331, 0.9993, 0.5464], ["Si", 0.6665, 0.1663, 0.5456], ["Si", 0.8335, 0.4993, 0.5468], ["Si", 0.9986, 0.8327, 0.5473], ["Si", 0.9998, 0.3338, 0.5471], ["C", 0.1667, 0.5, 0.5327], ["C", 0.3333, 0.8333, 0.5327], ["C", 0.1667, 1.0, 0.5327], ["C", 0.3333, 0.3333, 0.5327], ["C", 0.5, 0.6667, 0.5327], ["C", 0.5, 0.1667, 0.5327], ["C", 0.6667, 0.5, 0.5327], ["C", 0.8333, 0.8333, 0.5327], ["C", 0.6667, 1.0, 0.5327], ["C", 0.8333, 0.3333, 0.5327], ["C", 0.0, 0.6667, 0.5327], ["C", 0.0, 0.1667, 0.5327], ["Si", 0.1667, 0.5, 0.4911], ["Si", 0.3333, 0.8333, 0.4911], ["Si", 0.1667, 1.0, 0.4911], ["Si", 0.3333, 0.3333, 0.4911], ["Si", 0.5, 0.6667, 0.4911], ["Si", 0.5, 0.1667, 0.4911], ["Si", 0.6667, 0.5, 0.4911], ["Si", 0.8333, 0.8333, 0.4911], ["Si", 0.6667, 1.0, 0.4911], ["Si", 0.8333, 0.3333, 0.4911], ["Si", 0.0, 0.6667, 0.4911], ["Si", 0.0, 0.1667, 0.4911], ["C", 0.1667, 0.6667, 0.4773], ["C", 0.3333, 0.0, 0.4773], ["C", 0.1667, 0.1667, 0.4773], ["C", 0.3333, 0.5, 0.4773], ["C", 0.5, 0.8333, 0.4773], ["C", 0.5, 0.3333, 0.4773], ["C", 0.6667, 0.6667, 0.4773], ["C", 0.8333, 0.0, 0.4773], ["C", 0.6667, 0.1667, 0.4773], ["C", 0.8333, 0.5, 0.4773], ["C", 0.0, 0.8333, 0.4773], ["C", 0.0, 0.3333, 0.4773], ["Si", 0.1667, 0.6667, 0.4358], ["Si", 0.3333, 0.0, 0.4358], ["Si", 0.1667, 0.1667, 0.4358], ["Si", 0.3333, 0.5, 0.4358], ["Si", 0.5, 0.8333, 0.4358], ["Si", 0.5, 0.3333, 0.4358], ["Si", 0.6667, 0.6667, 0.4358], ["Si", 0.8333, 0.0, 0.4358], ["Si", 0.6667, 0.1667, 0.4358], ["Si", 0.8333, 0.5, 0.4358], ["Si", 0.0, 0.8333, 0.4358], ["Si", 0.0, 0.3333, 0.4358], ["C", 1.0, 0.5, 0.4221], ["C", 0.1667, 0.8333, 0.4221], ["C", 0.0, 0.0, 0.4221], ["C", 0.1667, 0.3333, 0.4221], ["C", 0.3333, 0.6667, 0.4221], ["C", 0.3333, 0.1667, 0.4221], ["C", 0.5, 0.5, 0.4221], ["C", 0.6667, 0.8333, 0.4221], ["C", 0.5, 1.0, 0.4221], ["C", 0.6667, 0.3333, 0.4221], ["C", 0.8333, 0.6667, 0.4221], ["C", 0.8333, 0.1667, 0.4221], ["Si", 1.0, 0.5, 0.3806], ["Si", 0.1667, 0.8333, 0.3806], ["Si", 0.0, 0.0, 0.3806], ["Si", 0.1667, 0.3333, 0.3806], ["Si", 0.3333, 0.6667, 0.3806], ["Si", 0.3333, 0.1667, 0.3806], ["Si", 0.5, 0.5, 0.3806], ["Si", 0.6667, 0.8333, 0.3806], ["Si", 0.5, 1.0, 0.3806], ["Si", 0.6667, 0.3333, 0.3806], ["Si", 0.8333, 0.6667, 0.3806], ["Si", 0.8333, 0.1667, 0.3806], ["C", 0.1667, 0.6667, 0.3667], ["C", 0.3333, 0.0, 0.3667], ["C", 0.1667, 0.1667, 0.3667], ["C", 0.3333, 0.5, 0.3667], ["C", 0.5, 0.8333, 0.3667], ["C", 0.5, 0.3333, 0.3667], ["C", 0.6667, 0.6667, 0.3667], ["C", 0.8333, 0.0, 0.3667], ["C", 0.6667, 0.1667, 0.3667], ["C", 0.8333, 0.5, 0.3667], ["C", 0.0, 0.8333, 0.3667], ["C", 0.0, 0.3333, 0.3667], ["H", 0.1667, 0.6667, 0.3432], ["H", 0.3333, 0.0, 0.3432], ["H", 0.1667, 0.1667, 0.3432], ["H", 0.3333, 0.5, 0.3432], ["H", 0.5, 0.8333, 0.3432], ["H", 0.5, 0.3333, 0.3432], ["H", 0.6667, 0.6667, 0.3432], ["H", 0.8333, 0.0, 0.3432], ["H", 0.6667, 0.1667, 0.3432], ["H", 0.8333, 0.5, 0.3432], ["H", 0.0, 0.8333, 0.3432], ["H", 0.0, 0.3333, 0.3432], ["Si", 0.9964, 0.4992, 0.0031], ["Si", 0.1676, 0.8319, 0.9994], ["Si", 0.0019, 0.0084, 0.999], ["Si", 0.1708, 0.3394, 0.0012], ["Si", 0.3321, 0.6688, 0.9995], ["Si", 0.334, 0.1694, 0.9985], ["Si", 0.4975, 0.5004, 0.9993], ["Si", 0.666, 0.8366, 0.9994], ["Si", 0.4991, 0.0067, 0.9997], ["Si", 0.6701, 0.3364, 0.9981], ["Si", 0.8407, 0.6741, 0.9995], ["Si", 0.8324, 0.1706, 0.0003], ["C", 0.1661, 0.6666, 0.0143], ["C", 0.3312, 0.0014, 0.0133], ["C", 0.1688, 0.1712, 0.0135], ["C", 0.3358, 0.5049, 0.0141], ["C", 0.4989, 0.8369, 0.013], ["C", 0.5024, 0.3358, 0.0124], ["C", 0.6673, 0.6683, 0.0123], ["C", 0.8332, 0.0031, 0.013], ["C", 0.6671, 0.1705, 0.0138], ["C", 0.8313, 0.5031, 0.0142], ["C", 0.0044, 0.8409, 0.0132], ["C", 0.0011, 0.3335, 0.0147], ["Si", 0.167, 0.6671, 0.0555], ["Si", 0.3327, 0.0003, 0.0549], ["Si", 0.1671, 0.167, 0.0551], ["Si", 0.334, 0.5011, 0.0554], ["Si", 0.4997, 0.834, 0.0548], ["Si", 0.5008, 0.3337, 0.0545], ["Si", 0.6666, 0.6666, 0.0546], ["Si", 0.8332, 0.0004, 0.0549], ["Si", 0.6665, 0.1674, 0.0551], ["Si", 0.832, 0.5003, 0.0554], ["Si", 0.0011, 0.835, 0.0549], ["Si", 0.0002, 0.3328, 0.0558], ["C", 0.1667, 0.5, 0.069], ["C", 0.3333, 0.8333, 0.069], ["C", 0.1667, 1.0, 0.069], ["C", 0.3333, 0.3333, 0.069], ["C", 0.5, 0.6667, 0.069], ["C", 0.5, 0.1667, 0.069], ["C", 0.6667, 0.5, 0.069], ["C", 0.8333, 0.8333, 0.069], ["C", 0.6667, 1.0, 0.069], ["C", 0.8333, 0.3333, 0.069], ["C", 0.0, 0.6667, 0.069], ["C", 0.0, 0.1667, 0.069], ["Si", 0.1667, 0.5, 0.1106], ["Si", 0.3333, 0.8333, 0.1106], ["Si", 0.1667, 1.0, 0.1106], ["Si", 0.3333, 0.3333, 0.1106], ["Si", 0.5, 0.6667, 0.1106], ["Si", 0.5, 0.1667, 0.1106], ["Si", 0.6667, 0.5, 0.1106], ["Si", 0.8333, 0.8333, 0.1106], ["Si", 0.6667, 1.0, 0.1106], ["Si", 0.8333, 0.3333, 0.1106], ["Si", 0.0, 0.6667, 0.1106], ["Si", 0.0, 0.1667, 0.1106], ["C", 0.1667, 0.6667, 0.1244], ["C", 0.3333, 0.0, 0.1244], ["C", 0.1667, 0.1667, 0.1244], ["C", 0.3333, 0.5, 0.1244], ["C", 0.5, 0.8333, 0.1244], ["C", 0.5, 0.3333, 0.1244], ["C", 0.6667, 0.6667, 0.1244], ["C", 0.8333, 0.0, 0.1244], ["C", 0.6667, 0.1667, 0.1244], ["C", 0.8333, 0.5, 0.1244], ["C", 0.0, 0.8333, 0.1244], ["C", 0.0, 0.3333, 0.1244], ["Si", 0.1667, 0.6667, 0.1659], ["Si", 0.3333, 0.0, 0.1659], ["Si", 0.1667, 0.1667, 0.1659], ["Si", 0.3333, 0.5, 0.1659], ["Si", 0.5, 0.8333, 0.1659], ["Si", 0.5, 0.3333, 0.1659], ["Si", 0.6667, 0.6667, 0.1659], ["Si", 0.8333, 0.0, 0.1659], ["Si", 0.6667, 0.1667, 0.1659], ["Si", 0.8333, 0.5, 0.1659], ["Si", 0.0, 0.8333, 0.1659], ["Si", 0.0, 0.3333, 0.1659], ["C", 1.0, 0.5, 0.1796], ["C", 0.1667, 0.8333, 0.1796], ["C", 0.0, 0.0, 0.1796], ["C", 0.1667, 0.3333, 0.1796], ["C", 0.3333, 0.6667, 0.1796], ["C", 0.3333, 0.1667, 0.1796], ["C", 0.5, 0.5, 0.1796], ["C", 0.6667, 0.8333, 0.1796], ["C", 0.5, 1.0, 0.1796], ["C", 0.6667, 0.3333, 0.1796], ["C", 0.8333, 0.6667, 0.1796], ["C", 0.8333, 0.1667, 0.1796], ["Si", 1.0, 0.5, 0.2211], ["Si", 0.1667, 0.8333, 0.2211], ["Si", 0.0, 0.0, 0.2211], ["Si", 0.1667, 0.3333, 0.2211], ["Si", 0.3333, 0.6667, 0.2211], ["Si", 0.3333, 0.1667, 0.2211], ["Si", 0.5, 0.5, 0.2211], ["Si", 0.6667, 0.8333, 0.2211], ["Si", 0.5, 1.0, 0.2211], ["Si", 0.6667, 0.3333, 0.2211], ["Si", 0.8333, 0.6667, 0.2211], ["Si", 0.8333, 0.1667, 0.2211], ["C", 0.1667, 0.6667, 0.235], ["C", 0.3333, 0.0, 0.235], ["C", 0.1667, 0.1667, 0.235], ["C", 0.3333, 0.5, 0.235], ["C", 0.5, 0.8333, 0.235], ["C", 0.5, 0.3333, 0.235], ["C", 0.6667, 0.6667, 0.235], ["C", 0.8333, 0.0, 0.235], ["C", 0.6667, 0.1667, 0.235], ["C", 0.8333, 0.5, 0.235], ["C", 0.0, 0.8333, 0.235], ["C", 0.0, 0.3333, 0.235], ["H", 0.1667, 0.6667, 0.2585], ["H", 0.3333, 0.0, 0.2585], ["H", 0.1667, 0.1667, 0.2585], ["H", 0.3333, 0.5, 0.2585], ["H", 0.5, 0.8333, 0.2585], ["H", 0.5, 0.3333, 0.2585], ["H", 0.6667, 0.6667, 0.2585], ["H", 0.8333, 0.0, 0.2585], ["H", 0.6667, 0.1667, 0.2585], ["H", 0.8333, 0.5, 0.2585], ["H", 0.0, 0.8333, 0.2585], ["H", 0.0, 0.3333, 0.2585], ["Be", 0.5813, 0.0096, 0.7046], ["Y", 0.2435, 0.2077, 0.8813], ["O", 0.5803, 0.7468, 0.9062], ["O", 0.4376, 0.9958, 0.7164], ["O", 0.4627, 0.4641, 0.6386], ["O", 0.0057, 0.0283, 0.9628], ["O", 0.4795, 0.4949, 0.9625], ["O", 0.0624, 0.6941, 0.7646], ["O", 0.186, 0.3533, 0.9647], ["O", 0.3664, 0.922, 0.7757], ["O", 0.3397, 0.1758, 0.9631], ["Y", 0.6824, 0.6606, 0.9364], ["O", 0.8217, 0.1821, 0.7901], ["Y", 0.9584, 0.0677, 0.8159], ["O", 0.6082, 0.5439, 0.8558], ["O", 0.6603, 0.8345, 0.9636], ["Y", 0.4977, 0.8556, 0.9354], ["O", 0.8075, 0.1481, 0.6362], ["O", 0.674, 0.1455, 0.6816], ["O", 0.2608, 0.8393, 0.8522], ["O", 0.223, 0.6529, 0.8043], ["O", 0.339, 0.477, 0.8335], ["Be", 0.5046, 0.8431, 0.6474], ["O", 0.8973, 0.8369, 0.7384], ["O", 0.699, 0.5144, 0.9058], ["Y", 0.3946, 0.6065, 0.878], ["O", 0.7011, 0.3378, 0.7289], ["Be", 0.9643, 0.3255, 0.7954], ["Y", 0.3394, 0.9874, 0.6741], ["O", 0.3121, 0.7371, 0.9029], ["Y", 0.6642, 0.8231, 0.748], ["Y", 0.7775, 0.4068, 0.6795], ["Y", 0.3144, 0.0879, 0.7973], ["O", 0.7962, 0.6334, 0.6379], ["O", 0.3677, 0.5723, 0.6943], ["Y", 0.5136, 0.3626, 0.7283], ["O", 0.5727, 0.1516, 0.8203], ["O", 0.8578, 0.8587, 0.8449], ["Be", 0.8044, 0.7182, 0.7143], ["Y", 0.4861, 0.1767, 0.9289], ["O", 0.634, 0.6165, 0.7248], ["O", 0.4969, 0.019, 0.964], ["O", 0.7045, 0.0167, 0.7254], ["O", 0.8662, 0.8267, 0.9069], ["O", 0.4792, 0.2766, 0.881], ["O", 0.5661, 0.0422, 0.9037], ["Be", 0.3251, 0.3347, 0.8213], ["O", 0.5658, 0.3996, 0.6819], ["O", 0.9742, 0.9951, 0.6396], ["O", 0.3414, 0.701, 0.636], ["O", 0.0153, 0.4313, 0.7704], ["Y", 0.0095, 0.2122, 0.9346], ["O", 0.1518, 0.3322, 0.6397], ["Be", 0.5852, 0.4386, 0.8823], ["O", 0.1728, 0.8275, 0.6378], ["Y", 0.9689, 0.8107, 0.662], ["Y", 0.1175, 0.059, 0.7281], ["O", 0.6731, 0.2984, 0.6365], ["O", 0.2486, 0.0502, 0.9083], ["Y", 0.77, 0.9304, 0.8795], ["Y", 0.9243, 0.7766, 0.7812], ["O", 0.3008, 0.2609, 0.6952], ["O", 0.4335, 0.3254, 0.8007], ["O", 0.9973, 0.1626, 0.7084], ["Y", 0.5815, 0.6238, 0.6743], ["O", 0.1631, 0.8101, 0.9634], ["Y", 0.9378, 0.3411, 0.8675], ["O", 0.0484, 0.3299, 0.8229], ["O", 0.209, 0.1781, 0.8335], ["O", 0.4863, 0.7417, 0.7801], ["O", 0.0633, 0.7222, 0.8999], ["O", 0.3439, 0.1316, 0.7497], ["O", 0.9754, 0.4805, 0.9677], ["O", 0.5193, 0.8533, 0.6823], ["O", 0.1359, 0.9136, 0.6978], ["O", 0.7307, 0.5947, 0.7991], ["Be", 0.8445, 0.3445, 0.9508], ["O", 0.6362, 0.8215, 0.6368], ["Be", 0.3298, 0.4179, 0.9456], ["Y", 0.6429, 0.3977, 0.8235], ["O", 0.8388, 0.1929, 0.9641], ["Be", 0.3697, 0.7828, 0.7854], ["Be", 0.0966, 0.5896, 0.7804], ["O", 0.3243, 0.6672, 0.9633], ["Y", 0.8591, 0.6642, 0.8733], ["O", 0.5109, 0.996, 0.636], ["Be", 0.4127, 0.3131, 0.6637], ["Be", 0.3702, 0.7127, 0.6889], ["Y", 0.5045, 0.996, 0.8586], ["Be", 0.1838, 0.6786, 0.6495], ["O", 0.7819, 0.8817, 0.7899], ["O", 0.8386, 0.46, 0.8512], ["O", 0.3517, 0.168, 0.6415], ["Y", 0.8173, 0.0271, 0.6762], ["O", 0.6871, 0.3305, 0.9616], ["Y", 0.0679, 0.6589, 0.7179], ["O", 0.9423, 0.372, 0.9179], ["Y", 0.125, 0.6108, 0.9344], ["Y", 0.847, 0.2579, 0.7377], ["Y", 0.6091, 0.7029, 0.8171], ["Be", 0.6642, 0.1494, 0.6473], ["Be", 0.2104, 0.7738, 0.8841], ["O", 0.9934, 0.15, 0.8885], ["O", 0.7932, 0.8187, 0.6872], ["Be", 0.1943, 0.478, 0.8289], ["O", 0.8605, 0.6926, 0.9641], ["O", 0.9874, 0.4303, 0.7041], ["Y", 0.1648, 0.3686, 0.6853], ["O", 0.0303, 0.5378, 0.6393], ["O", 0.2327, 0.7246, 0.6832], ["O", 0.2966, 0.4048, 0.9116], ["O", 0.8774, 0.6334, 0.6976], ["O", 0.7691, 0.1105, 0.8467], ["Be", 0.7155, 0.1438, 0.8164], ["Y", 0.0628, 0.8957, 0.9332], ["Be", 0.2121, 0.6932, 0.8367], ["O", 0.1669, 0.5561, 0.8568], ["O", 0.0874, 0.016, 0.7836], ["O", 0.5423, 0.8121, 0.8512], ["Be", 0.3891, 0.009, 0.7467]]}, "structure_after_r2scan": {"lattice_angstrom": [[9.228, 5.328, 0.0], [-9.228, 5.328, 0.0], [0.0, 0.0, 45.545]], "sites_fractional": [["Si", 0.004, 0.5041, 0.6034], ["Si", 0.1674, 0.8319, 0.6008], ["Si", 0.9961, 0.0, 0.6034], ["Si", 0.1626, 0.3317, 0.6042], ["Si", 0.335, 0.6687, 0.6], ["Si", 0.3367, 0.1669, 0.6042], ["Si", 0.4911, 0.4902, 0.6029], ["Si", 0.6637, 0.8292, 0.6006], ["Si", 0.501, 0.9983, 0.599], ["Si", 0.6687, 0.3271, 0.6012], ["Si", 0.8213, 0.655, 0.6022], ["Si", 0.832, 0.1629, 0.6002], ["C", 0.1673, 0.6668, 0.5871], ["C", 0.3329, 0.0001, 0.5884], ["C", 0.1673, 0.1655, 0.5902], ["C", 0.3296, 0.4976, 0.5887], ["C", 0.5004, 0.8325, 0.5862], ["C", 0.501, 0.3302, 0.5887], ["C", 0.6595, 0.6602, 0.5883], ["C", 0.8321, 0.9963, 0.5875], ["C", 0.6661, 0.163, 0.586], ["C", 0.8338, 0.4969, 0.5886], ["C", 0.9957, 0.8295, 0.5901], ["C", 0.9988, 0.3336, 0.589], ["Si", 0.1663, 0.6662, 0.5461], ["Si", 0.3332, 0.0006, 0.5465], ["Si", 0.167, 0.1666, 0.5476], ["Si", 0.3324, 0.4992, 0.5469], ["Si", 0.5003, 0.8332, 0.5455], ["Si", 0.5, 0.3327, 0.5469], ["Si", 0.6649, 0.665, 0.5467], ["Si", 0.8333, 0.9992, 0.5463], ["Si", 0.6666, 0.1662, 0.5455], ["Si", 0.8337, 0.4993, 0.5468], ["Si", 0.9988, 0.8326, 0.5472], ["Si", 0.0001, 0.334, 0.5471], ["C", 0.1667, 0.5, 0.5327], ["C", 0.3333, 0.8333, 0.5327], ["C", 0.1667, 1.0, 0.5327], ["C", 0.3333, 0.3333, 0.5327], ["C", 0.5, 0.6667, 0.5327], ["C", 0.5, 0.1667, 0.5327], ["C", 0.6667, 0.5, 0.5327], ["C", 0.8333, 0.8333, 0.5327], ["C", 0.6667, 1.0, 0.5327], ["C", 0.8333, 0.3333, 0.5327], ["C", 0.0, 0.6667, 0.5327], ["C", 0.0, 0.1667, 0.5327], ["Si", 0.1667, 0.5, 0.4911], ["Si", 0.3333, 0.8333, 0.4911], ["Si", 0.1667, 1.0, 0.4911], ["Si", 0.3333, 0.3333, 0.4911], ["Si", 0.5, 0.6667, 0.4911], ["Si", 0.5, 0.1667, 0.4911], ["Si", 0.6667, 0.5, 0.4911], ["Si", 0.8333, 0.8333, 0.4911], ["Si", 0.6667, 1.0, 0.4911], ["Si", 0.8333, 0.3333, 0.4911], ["Si", 0.0, 0.6667, 0.4911], ["Si", 0.0, 0.1667, 0.4911], ["C", 0.1667, 0.6667, 0.4773], ["C", 0.3333, 0.0, 0.4773], ["C", 0.1667, 0.1667, 0.4773], ["C", 0.3333, 0.5, 0.4773], ["C", 0.5, 0.8333, 0.4773], ["C", 0.5, 0.3333, 0.4773], ["C", 0.6667, 0.6667, 0.4773], ["C", 0.8333, 0.0, 0.4773], ["C", 0.6667, 0.1667, 0.4773], ["C", 0.8333, 0.5, 0.4773], ["C", 0.0, 0.8333, 0.4773], ["C", 0.0, 0.3333, 0.4773], ["Si", 0.1667, 0.6667, 0.4358], ["Si", 0.3333, 0.0, 0.4358], ["Si", 0.1667, 0.1667, 0.4358], ["Si", 0.3333, 0.5, 0.4358], ["Si", 0.5, 0.8333, 0.4358], ["Si", 0.5, 0.3333, 0.4358], ["Si", 0.6667, 0.6667, 0.4358], ["Si", 0.8333, 0.0, 0.4358], ["Si", 0.6667, 0.1667, 0.4358], ["Si", 0.8333, 0.5, 0.4358], ["Si", 0.0, 0.8333, 0.4358], ["Si", 0.0, 0.3333, 0.4358], ["C", 1.0, 0.5, 0.4221], ["C", 0.1667, 0.8333, 0.4221], ["C", 0.0, 0.0, 0.4221], ["C", 0.1667, 0.3333, 0.4221], ["C", 0.3333, 0.6667, 0.4221], ["C", 0.3333, 0.1667, 0.4221], ["C", 0.5, 0.5, 0.4221], ["C", 0.6667, 0.8333, 0.4221], ["C", 0.5, 1.0, 0.4221], ["C", 0.6667, 0.3333, 0.4221], ["C", 0.8333, 0.6667, 0.4221], ["C", 0.8333, 0.1667, 0.4221], ["Si", 1.0, 0.5, 0.3806], ["Si", 0.1667, 0.8333, 0.3806], ["Si", 0.0, 0.0, 0.3806], ["Si", 0.1667, 0.3333, 0.3806], ["Si", 0.3333, 0.6667, 0.3806], ["Si", 0.3333, 0.1667, 0.3806], ["Si", 0.5, 0.5, 0.3806], ["Si", 0.6667, 0.8333, 0.3806], ["Si", 0.5, 1.0, 0.3806], ["Si", 0.6667, 0.3333, 0.3806], ["Si", 0.8333, 0.6667, 0.3806], ["Si", 0.8333, 0.1667, 0.3806], ["C", 0.1667, 0.6667, 0.3667], ["C", 0.3333, 0.0, 0.3667], ["C", 0.1667, 0.1667, 0.3667], ["C", 0.3333, 0.5, 0.3667], ["C", 0.5, 0.8333, 0.3667], ["C", 0.5, 0.3333, 0.3667], ["C", 0.6667, 0.6667, 0.3667], ["C", 0.8333, 0.0, 0.3667], ["C", 0.6667, 0.1667, 0.3667], ["C", 0.8333, 0.5, 0.3667], ["C", 0.0, 0.8333, 0.3667], ["C", 0.0, 0.3333, 0.3667], ["H", 0.1667, 0.6667, 0.3432], ["H", 0.3333, 0.0, 0.3432], ["H", 0.1667, 0.1667, 0.3432], ["H", 0.3333, 0.5, 0.3432], ["H", 0.5, 0.8333, 0.3432], ["H", 0.5, 0.3333, 0.3432], ["H", 0.6667, 0.6667, 0.3432], ["H", 0.8333, 0.0, 0.3432], ["H", 0.6667, 0.1667, 0.3432], ["H", 0.8333, 0.5, 0.3432], ["H", 0.0, 0.8333, 0.3432], ["H", 0.0, 0.3333, 0.3432], ["Si", 0.9966, 0.4979, 0.003], ["Si", 0.1683, 0.8307, 0.9994], ["Si", 0.0026, 0.0071, 0.9992], ["Si", 0.171, 0.3383, 0.0016], ["Si", 0.3326, 0.6673, 0.9997], ["Si", 0.3349, 0.1687, 0.9985], ["Si", 0.4979, 0.4993, 0.9996], ["Si", 0.667, 0.8356, 0.9994], ["Si", 0.4996, 0.0055, 0.9997], ["Si", 0.6706, 0.3351, 0.9983], ["Si", 0.8415, 0.6728, 0.9996], ["Si", 0.833, 0.1693, 0.0004], ["C", 0.1663, 0.6654, 0.0142], ["C", 0.332, 0.0006, 0.0132], ["C", 0.1694, 0.1703, 0.0135], ["C", 0.3361, 0.5039, 0.0143], ["C", 0.4998, 0.8361, 0.0129], ["C", 0.5029, 0.3349, 0.0124], ["C", 0.6681, 0.6674, 0.0123], ["C", 0.8338, 0.0021, 0.013], ["C", 0.6674, 0.1692, 0.0138], ["C", 0.832, 0.5022, 0.0142], ["C", 0.0051, 0.8398, 0.0132], ["C", 0.0014, 0.3328, 0.0148], ["Si", 0.1669, 0.6667, 0.0555], ["Si", 0.3326, 0.0, 0.0548], ["Si", 0.1672, 0.1668, 0.055], ["Si", 0.334, 0.5009, 0.0555], ["Si", 0.4998, 0.8338, 0.0548], ["Si", 0.501, 0.3335, 0.0546], ["Si", 0.6667, 0.6663, 0.0546], ["Si", 0.8333, 0.0003, 0.0549], ["Si", 0.6666, 0.1671, 0.0551], ["Si", 0.832, 0.5001, 0.0554], ["Si", 0.0013, 0.835, 0.0549], ["Si", 0.0002, 0.3326, 0.0558], ["C", 0.1667, 0.5, 0.069], ["C", 0.3333, 0.8333, 0.069], ["C", 0.1667, 1.0, 0.069], ["C", 0.3333, 0.3333, 0.069], ["C", 0.5, 0.6667, 0.069], ["C", 0.5, 0.1667, 0.069], ["C", 0.6667, 0.5, 0.069], ["C", 0.8333, 0.8333, 0.069], ["C", 0.6667, 1.0, 0.069], ["C", 0.8333, 0.3333, 0.069], ["C", 0.0, 0.6667, 0.069], ["C", 0.0, 0.1667, 0.069], ["Si", 0.1667, 0.5, 0.1106], ["Si", 0.3333, 0.8333, 0.1106], ["Si", 0.1667, 1.0, 0.1106], ["Si", 0.3333, 0.3333, 0.1106], ["Si", 0.5, 0.6667, 0.1106], ["Si", 0.5, 0.1667, 0.1106], ["Si", 0.6667, 0.5, 0.1106], ["Si", 0.8333, 0.8333, 0.1106], ["Si", 0.6667, 1.0, 0.1106], ["Si", 0.8333, 0.3333, 0.1106], ["Si", 0.0, 0.6667, 0.1106], ["Si", 0.0, 0.1667, 0.1106], ["C", 0.1667, 0.6667, 0.1244], ["C", 0.3333, 0.0, 0.1244], ["C", 0.1667, 0.1667, 0.1244], ["C", 0.3333, 0.5, 0.1244], ["C", 0.5, 0.8333, 0.1244], ["C", 0.5, 0.3333, 0.1244], ["C", 0.6667, 0.6667, 0.1244], ["C", 0.8333, 0.0, 0.1244], ["C", 0.6667, 0.1667, 0.1244], ["C", 0.8333, 0.5, 0.1244], ["C", 0.0, 0.8333, 0.1244], ["C", 0.0, 0.3333, 0.1244], ["Si", 0.1667, 0.6667, 0.1659], ["Si", 0.3333, 0.0, 0.1659], ["Si", 0.1667, 0.1667, 0.1659], ["Si", 0.3333, 0.5, 0.1659], ["Si", 0.5, 0.8333, 0.1659], ["Si", 0.5, 0.3333, 0.1659], ["Si", 0.6667, 0.6667, 0.1659], ["Si", 0.8333, 0.0, 0.1659], ["Si", 0.6667, 0.1667, 0.1659], ["Si", 0.8333, 0.5, 0.1659], ["Si", 0.0, 0.8333, 0.1659], ["Si", 0.0, 0.3333, 0.1659], ["C", 1.0, 0.5, 0.1796], ["C", 0.1667, 0.8333, 0.1796], ["C", 0.0, 0.0, 0.1796], ["C", 0.1667, 0.3333, 0.1796], ["C", 0.3333, 0.6667, 0.1796], ["C", 0.3333, 0.1667, 0.1796], ["C", 0.5, 0.5, 0.1796], ["C", 0.6667, 0.8333, 0.1796], ["C", 0.5, 1.0, 0.1796], ["C", 0.6667, 0.3333, 0.1796], ["C", 0.8333, 0.6667, 0.1796], ["C", 0.8333, 0.1667, 0.1796], ["Si", 1.0, 0.5, 0.2211], ["Si", 0.1667, 0.8333, 0.2211], ["Si", 0.0, 0.0, 0.2211], ["Si", 0.1667, 0.3333, 0.2211], ["Si", 0.3333, 0.6667, 0.2211], ["Si", 0.3333, 0.1667, 0.2211], ["Si", 0.5, 0.5, 0.2211], ["Si", 0.6667, 0.8333, 0.2211], ["Si", 0.5, 1.0, 0.2211], ["Si", 0.6667, 0.3333, 0.2211], ["Si", 0.8333, 0.6667, 0.2211], ["Si", 0.8333, 0.1667, 0.2211], ["C", 0.1667, 0.6667, 0.235], ["C", 0.3333, 0.0, 0.235], ["C", 0.1667, 0.1667, 0.235], ["C", 0.3333, 0.5, 0.235], ["C", 0.5, 0.8333, 0.235], ["C", 0.5, 0.3333, 0.235], ["C", 0.6667, 0.6667, 0.235], ["C", 0.8333, 0.0, 0.235], ["C", 0.6667, 0.1667, 0.235], ["C", 0.8333, 0.5, 0.235], ["C", 0.0, 0.8333, 0.235], ["C", 0.0, 0.3333, 0.235], ["H", 0.1667, 0.6667, 0.2585], ["H", 0.3333, 0.0, 0.2585], ["H", 0.1667, 0.1667, 0.2585], ["H", 0.3333, 0.5, 0.2585], ["H", 0.5, 0.8333, 0.2585], ["H", 0.5, 0.3333, 0.2585], ["H", 0.6667, 0.6667, 0.2585], ["H", 0.8333, 0.0, 0.2585], ["H", 0.6667, 0.1667, 0.2585], ["H", 0.8333, 0.5, 0.2585], ["H", 0.0, 0.8333, 0.2585], ["H", 0.0, 0.3333, 0.2585], ["Be", 0.5892, 0.0108, 0.7036], ["Y", 0.2474, 0.2068, 0.8816], ["O", 0.5829, 0.7434, 0.9068], ["O", 0.4481, 0.0072, 0.7143], ["O", 0.4658, 0.464, 0.6385], ["O", 0.0067, 0.0256, 0.9629], ["O", 0.4807, 0.494, 0.9629], ["O", 0.066, 0.6815, 0.7639], ["O", 0.1856, 0.3525, 0.965], ["O", 0.3791, 0.9218, 0.773], ["O", 0.3407, 0.1747, 0.963], ["Y", 0.6839, 0.6567, 0.9371], ["O", 0.8196, 0.1819, 0.7899], ["Y", 0.9667, 0.0573, 0.8167], ["O", 0.6142, 0.5414, 0.8556], ["O", 0.6621, 0.8325, 0.9635], ["Y", 0.4991, 0.852, 0.936], ["O", 0.8122, 0.1477, 0.6357], ["O", 0.6873, 0.1469, 0.6812], ["O", 0.262, 0.8274, 0.8519], ["O", 0.2374, 0.6614, 0.8029], ["O", 0.322, 0.4332, 0.8414], ["Be", 0.5096, 0.8446, 0.6471], ["O", 0.9055, 0.8322, 0.7379], ["O", 0.7008, 0.5116, 0.906], ["Y", 0.3985, 0.6016, 0.8791], ["O", 0.7115, 0.3388, 0.728], ["Be", 0.9678, 0.3166, 0.7958], ["Y", 0.3422, 0.9911, 0.6728], ["O", 0.3145, 0.733, 0.9028], ["Y", 0.674, 0.8227, 0.7475], ["Y", 0.7862, 0.4053, 0.6788], ["Y", 0.3239, 0.0809, 0.7967], ["O", 0.7969, 0.6362, 0.6379], ["O", 0.3737, 0.5726, 0.6936], ["Y", 0.5221, 0.3613, 0.7268], ["O", 0.5699, 0.1437, 0.8205], ["O", 0.8556, 0.8526, 0.8453], ["Be", 0.8108, 0.7157, 0.7137], ["Y", 0.4883, 0.174, 0.9296], ["O", 0.6415, 0.6143, 0.724], ["O", 0.4968, 0.0163, 0.9639], ["O", 0.7092, 0.0149, 0.7252], ["O", 0.8676, 0.822, 0.9069], ["O", 0.4825, 0.2738, 0.8814], ["O", 0.5725, 0.038, 0.9037], ["Be", 0.3209, 0.3093, 0.8237], ["O", 0.5735, 0.3986, 0.6808], ["O", 0.9774, 0.9937, 0.6394], ["O", 0.345, 0.7028, 0.6359], ["O", 0.0317, 0.4232, 0.771], ["Y", 0.0115, 0.209, 0.9353], ["O", 0.1533, 0.3309, 0.6395], ["Be", 0.5889, 0.4355, 0.8823], ["O", 0.1763, 0.8283, 0.6376], ["Y", 0.9738, 0.8098, 0.6616], ["Y", 0.1249, 0.0588, 0.7284], ["O", 0.6787, 0.2983, 0.6363], ["O", 0.2506, 0.0475, 0.9085], ["Y", 0.7701, 0.9261, 0.8805], ["Y", 0.9337, 0.7699, 0.7801], ["O", 0.3086, 0.261, 0.6945], ["O", 0.4329, 0.3175, 0.8022], ["O", 0.004, 0.1618, 0.7087], ["Y", 0.5893, 0.6245, 0.6734], ["O", 0.1649, 0.8082, 0.9633], ["Y", 0.9291, 0.3283, 0.8688], ["O", 0.0445, 0.3095, 0.824], ["O", 0.2082, 0.1501, 0.8342], ["O", 0.5015, 0.7455, 0.7807], ["O", 0.0656, 0.7178, 0.9], ["O", 0.3548, 0.1349, 0.7494], ["O", 0.9757, 0.4779, 0.9676], ["O", 0.5251, 0.8536, 0.682], ["O", 0.1414, 0.9148, 0.6974], ["O", 0.7384, 0.5923, 0.7989], ["Be", 0.8454, 0.3413, 0.9511], ["O", 0.6405, 0.8222, 0.6366], ["Be", 0.3303, 0.4167, 0.9465], ["Y", 0.6456, 0.3945, 0.8236], ["O", 0.8397, 0.1904, 0.9642], ["Be", 0.3811, 0.7841, 0.7846], ["Be", 0.1102, 0.5838, 0.78], ["O", 0.3253, 0.6648, 0.9634], ["Y", 0.8614, 0.6606, 0.8739], ["O", 0.5157, 0.9975, 0.636], ["Be", 0.4204, 0.3151, 0.6627], ["Be", 0.3758, 0.7128, 0.6879], ["Y", 0.505, 0.9882, 0.859], ["Be", 0.1881, 0.68, 0.6491], ["O", 0.7961, 0.8818, 0.7893], ["O", 0.8382, 0.4536, 0.8518], ["O", 0.3558, 0.1692, 0.6408], ["Y", 0.8253, 0.0275, 0.6752], ["O", 0.6875, 0.3289, 0.9616], ["Y", 0.0741, 0.6574, 0.7172], ["O", 0.9407, 0.3666, 0.918], ["Y", 0.1274, 0.6081, 0.935], ["Y", 0.8553, 0.2557, 0.7373], ["Y", 0.6294, 0.7114, 0.8173], ["Be", 0.6709, 0.1496, 0.647], ["Be", 0.2111, 0.766, 0.8838], ["O", 0.993, 0.1457, 0.8889], ["O", 0.7999, 0.8189, 0.6873], ["Be", 0.1862, 0.442, 0.8345], ["O", 0.8622, 0.6901, 0.9641], ["O", 0.9955, 0.4293, 0.7038], ["Y", 0.1715, 0.3677, 0.6849], ["O", 0.0322, 0.5394, 0.6392], ["O", 0.2384, 0.726, 0.6828], ["O", 0.2981, 0.4028, 0.9126], ["O", 0.884, 0.6324, 0.6968], ["O", 0.7649, 0.1021, 0.8468], ["Be", 0.7142, 0.1371, 0.8163], ["Y", 0.0641, 0.893, 0.9335], ["Be", 0.2184, 0.683, 0.8356], ["O", 0.1666, 0.5448, 0.8561], ["O", 0.0955, 0.0091, 0.7827], ["O", 0.5437, 0.8038, 0.8515], ["Be", 0.4014, 0.0146, 0.745]]}, "definitions": "The barrier for holes is the channel's valence edge less the insulator's, and that for electrons is the insulator's conduction edge less the channel's. By our own rule, the glass's valence edge passes over one filled level for every 20 anions, which in oxides usually puts it 0.2 to 0.7 eV under the highest, and with nitrogen can put it further. Its conduction edge passes over up to as many empty levels that are spread over fewer than ten atoms.", "run_times": ["r²SCAN and HSE06 on the channel's crystal (8 atoms): 8 s on 16 vCPUs (Intel Xeon).", "melt, quench and vibrations of the glass with PET-MAD, 6 runs (115 atoms): 3,031 to 3,134 s each on 4 vCPUs (AMD EPYC).", "r²SCAN relaxation of the glass in the DFT code, 6 runs (115 atoms): 94 to 575 s each on 16 vCPUs (AMD EPYC, Intel Xeon).", "levels of the glass in the DFT code, once with HSE06 and twice with dielectric-dependent PBE0, 6 runs (115 atoms): 187 to 398 s each on 16 vCPUs (AMD EPYC, Intel Xeon).", "melt and quench of the insulator on the channel with PET-MAD, 10 runs (288 atoms): 1,292 to 1,453 s each on 16 vCPUs (AMD EPYC).", "r²SCAN relaxation of the stack in the DFT code, 10 runs (384 atoms): 133 to 909 s each on 16 vCPUs (AMD EPYC, Intel Xeon)."]}